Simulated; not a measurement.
{"formula": "MgZr6Zn", "space_group": "Pm-3", "property": "Bader charges", "method": {"name": "r²SCAN, with Bader's analysis of the density", "program": "our DFT code", "known_error": "In our tests on over 100 crystals, our DFT code's and VASP's mean charges of an element differed by 0.01 e in the median, and by about 0.3 e at most, in perchlorates, where our DFT code's match a calculation with all the electrons."}, "notes": ["A Bader charge is not an oxidation state: in a salt it's usually smaller, and in an alloy it also counts how the atoms share the space.", "Our own script averages the atoms' charges, and gives any maximum of the density on a bond between two like atoms of a non-metal or metalloid to those atoms.", "Electrons between the atoms, as in an electride, count as an atom's unless the density has a maximum there."], "structure": {"cell": {"a": 5.572}, "sites": [["Mg", "1a", 0, 0, 0], ["Zr", "6f", 0.254, 0, 0.5], ["Zn", "1b", 0.5, 0.5, 0.5]], "relaxed_in": "r²SCAN", "starting_structure": "a calculated one from the Alexandria database"}, "values": {"mean_charges_e": {"Mg": 1.4, "Zr": 0.01, "Zn": -1.49}, "mean_basin_volumes_Å3": {"Mg": 6.6, "Zr": 23.7, "Zn": 24.4}}, "ground_state": {"method": "r²SCAN", "program": "our DFT code", "energy_above_hull_meV_per_atom": 90, "magnetic_order": "none"}, "repeats": [{"of": "Bader's analysis", "report": ["The program critic2 divided VASP's r²SCAN density of our DFT code's structure among the atoms by Bader's method.", "Bader charges, in e, as each element's mean: Mg +1.35, Zr +0.02 and Zn −1.49."]}], "run_times": {"this_property": ["Our DFT code, r²SCAN single point with Bader charges (8 atoms, 500 k-points): 19 s on 4 vCPUs (Intel Xeon)."]}}